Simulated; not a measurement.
{"formula": "LaAu4As", "space_group": "F-43m", "property": "plasma frequency and Fermi velocity", "method": {"name": "r²SCAN", "program": "The DFT code and BoltzTraP2 26.3.1", "known_error": "In our tests on 28 metals, its plasma frequencies missed the measured ones by 13% in the median and were mostly too high, most of all in the magnets Fe and FeSn, at 1.7 and 2.6 times the measured."}, "notes": ["BoltzTraP2 interpolated the bands from 2600 irreducible k-points. The sums over the Fermi surface are at 300 K, without spin–orbit coupling. The plasma frequency is Drude's, unscreened. All electrons are taken to have one mean free path λ, which isn't calculated. Correlations that make electrons heavier are left out."], "caution": "Some of these results are doubtful; see the notes after them.", "values": {"plasma_frequency_eV": 0.44, "rms_fermi_velocity_1e5_m_per_s": 2.22, "resistivity_times_mean_free_path_1e-16_ohm_m2": 587}, "structure": {"cell": {"a": 7.942}, "sites": [["La", "4a", 0, 0, 0], ["Au", "16e", 0.6247, 0.6247, 0.6247], ["As", "4c", 0.25, 0.25, 0.25]], "relaxed_in": "r²SCAN", "starting_structure": "a calculated one from the Alexandria database"}, "ground_state": {"method": "r²SCAN", "program": "dft", "energy_above_hull_meV_per_atom": 145, "magnetic_order": "none"}, "notes_on_the_results": {"notes": ["On their own k-mesh, these sums have 0.031 states per eV and atom at the Fermi level.", "In this method it has few carriers, whose number rests on a slight overlap of the bands, so these figures are only rough.", "The remaining notes are on the crystal's structure and ground state.", "The ground state's bands, in r²SCAN, touch or overlap only slightly, and that functional can close a real gap."]}, "run_times": {"this_property": ["r²SCAN single point with band energies, 3 runs (6 atoms, 6×6×6 k-mesh): from 12 s (bands at 35 k-points) to 31 s (bands at 165 k-points) on 4 vCPUs (Intel Xeon), summing to 60 s.", "r²SCAN single point with band energies, 9 runs (6 atoms, 6×6×6 k-mesh): from 7 s (bands at 364 k-points) to 43 s (bands at 1,300 k-points) on 16 vCPUs, summing to 3.0 min.", "BoltzTraP2, band interpolation and Boltzmann transport, 6 runs (6 atoms, 3 bands): from 3 s (35 irreducible k-points) to 1.9 min (2,600 irreducible k-points) on 4 vCPUs (AMD EPYC), summing to 2.4 min.", "Together these used 62 vCPU-minutes."]}}